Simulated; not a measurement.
{"formula": "Ca2ScPd5Zn2", "space_group": "P4/mbm", "property": "Bader charges", "method": {"name": "r²SCAN, with Bader's analysis of the density", "program": "our DFT code", "known_error": "In our tests on over 100 crystals, our DFT code's and VASP's mean charges of an element differed by 0.01 e in the median, and by about 0.3 e at most, in perchlorates, where our DFT code's match a calculation with all the electrons."}, "notes": ["Sites are numbered by element in the order of the structure's list, and are given only where an element's atoms differ by 0.05 e or more.", "A Bader charge is not an oxidation state: in a salt it's usually smaller, and in an alloy it also counts how the atoms share the space.", "Our own script averages the atoms' charges, and gives any maximum of the density on a bond between two like atoms of a non-metal or metalloid to those atoms.", "Electrons between the atoms, as in an electride, count as an atom's unless the density has a maximum there."], "values": {"mean_charges_e": {"Ca": 1.39, "Sc": 1.62, "Pd": -0.95, "Zn": 0.17}, "charges_of_unlike_sites_e": {"Pd1": -0.75, "Pd2": -1.0}, "mean_basin_volumes_Å3": {"Ca": 13.1, "Sc": 11.2, "Pd": 23.2, "Zn": 13.2}}, "structure": {"cell": {"a": 9.928, "c": 3.648}, "sites": [["Ca", "4g", 0.1742, 0.6742, 0], ["Sc", "2a", 0, 0, 0], ["Pd", "2c", 0, 0.5, 0.5], ["Pd", "8j", 0.0669, 0.2051, 0.5], ["Zn", "4g", 0.3768, 0.8768, 0]], "relaxed_in": "r²SCAN", "starting_structure": "a calculated one from the Alexandria database"}, "ground_state": {"method": "r²SCAN", "program": "our DFT code", "energy_above_hull_meV_per_atom": 64, "magnetic_order": "none"}, "run_times": {"this_property": ["Our DFT code, r²SCAN single point with Bader charges (20 atoms, 252 k-points): 34 s on 16 vCPUs (Intel Xeon)."]}}